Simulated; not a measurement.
{"formula": "Dy2O3", "space_group": "Ia-3", "property": "relaxed structure and ground state", "method": {"name": "r²SCAN", "program": "our DFT code", "in_general": "The crystal is relaxed with density functional theory in our DFT code, a plane-wave PAW code, using r²SCAN, a meta-GGA functional, with spin. DFT starts from a learned potential's guess (PET-MAD or PET-OMat) where that lies near the starting structure, and from the starting structure too where the guess goes far. A few collinear magnetic orders are tried wherever a moment survives, and the relaxation keeps the starting symmetry unless such an order lowers it. All this is at 0 K, for perfectly ordered crystals, without zero-point energy, spin–orbit coupling, a Hubbard U or long-range dispersion forces.", "caveats": ["Holding 4f in the core leaves false steps in formation energy. Beyond La's own error against measurement, our sesquioxides in plain r²SCAN are bound too weakly by 0.4 eV for each Pr, 0.25 for Nd and 0.1 for Sm, and too strongly by up to 0.1 for Tb to Er and 0.2 for Tm.", "The steps are smaller in alloys. The energy above competing phases mostly cancels these steps. A frozen 4f shell overstates the lanthanides' contraction. In our r²SCAN tests against measured cells, insulators' volumes were typically 2% too large with Pr or Nd and 1 to 2% too small with Dy to Tm, against 0.5% too large with Y, La or Lu.", "Our PAW files hold the 4f electrons of Dy in the core, as those of a trivalent ion, so its 4f moments and levels are left out unless a method treats that shell by name."]}, "notes": ["Dy is calculated as trivalent, with its 4f electrons held in the core, so their moment and levels are left out. Its PAW file is pslibrary's, regenerated by Quantum ESPRESSO 7.5's atomic code with an added f projector that was set by agreement with VASP.", "Holding 4f in the core leaves false steps in formation energy. Beyond La's own error against measurement, our sesquioxides in plain r²SCAN are bound too weakly by 0.4 eV for each Pr, 0.25 for Nd and 0.1 for Sm, and too strongly by up to 0.1 for Tb to Er and 0.2 for Tm. Gd's and Lu's, with 4f in the valence, are 0.15 and 0.2 too weak on that scale. The steps are smaller in alloys. The energy above competing phases mostly cancels these steps. A frozen 4f shell overstates the lanthanides' contraction. In our r²SCAN tests against measured cells, insulators' volumes were typically 2% too large with Pr or Nd and 1 to 2% too small with Dy to Tm, against 0.5% too large with Y, La or Lu."], "values": {"volume_Å3_per_atom": 14.88, "density_g_per_cm3": 8.33, "band_gap_eV": 4.5, "least_direct_gap_eV": 4.52, "magnetic_order_without_4f_moments": "none"}, "structure": {"cell": {"a": 10.598}, "sites": [["Dy", "8a", 0, 0, 0], ["Dy", "24d", 0.2825, 0, 0.25], ["O", "48e", 0.0986, 0.141, 0.6295]], "relaxed_in": "r²SCAN", "starting_structure": "a calculated one from the Materials Project", "before_relaxation": {"space_group": "Ia-3", "cell": {"a": 10.665}, "sites": [["Dy", "8a", 0, 0, 0], ["Dy", "24d", 0.2821, 0, 0.25], ["O", "48e", 0.0989, 0.1411, 0.6293]]}}, "notes_on_the_results": {"notes": ["Relaxed Dy₂O₃: space group Ia-3, 40 atoms in the primitive cell, 14.88 Å³ per atom, 8.33 g/cm³", "Neighbours: Dy1 has 6 O at 2.28 Å [DyO₆ octahedron, angles 80 to 100°]. Dy2 has 6 O (2 at 2.25, 2 at 2.26 and 2 at 2.33 Å). O has 4 Dy at 2.25 to 2.33 Å. The shortest Dy–Dy distance is 3.51 Å.", "Formation energy: −3.911 eV per atom, from hcp Dy (space group P6_3/mmc; taken without spin, though weak 5d moments would lower it by about 20 meV per atom) and O₂ molecules.", "Magnetism: no moments survive from a start with parallel spins. Dy's 4f moment is left out, since its 4f electrons are held in the core.", "Band gap (r²SCAN): 4.50 eV, indirect, from a point near k = (0.5, 0, 0) to Γ. At their nearest, the two edges' k-points lie 0.30 Å⁻¹ apart. The least direct gap is 4.52 eV, at Γ. Here k is in the reciprocal axes of the conventional cell."]}, "run_times": {"this_calculation": ["The learned potential PET-OMat, first guess at the structure, which DFT may not use (40 atoms): 10 s on 4 vCPUs (Intel Xeon).", "Our DFT code, r²SCAN single point, 2 runs (40 atoms): 7 s (3×3×3 k-mesh, spin-polarised) and 7 s (4×4×4 k-mesh) on 16 vCPUs (AMD EPYC).", "Our DFT code, r²SCAN relaxation (40 atoms, 3×3×3 k-mesh, 6 steps): 13 s on 16 vCPUs (AMD EPYC).", "Our DFT code, r²SCAN single point with band energies, 2 runs (40 atoms, 3×3×3 k-mesh): 6 s (bands at 12 k-points) and 12 s (bands at 26 k-points) on 16 vCPUs (AMD EPYC).", "Together these used 13 vCPU-minutes."]}}